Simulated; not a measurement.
{"material": "amorphous Sb₄₆S₅₄", "nominal_atomic_percent": {"S": 54.0, "Sb": 46.0}, "how_its_cells_were_made": "A learned potential (a NEP) cooled 6 melts of about 100 atoms (starting temperature 1200 K) at 0.7 to 2.1 K/ps, under 0.3 GPa, and another, PET-MAD, annealed them. VASP, in r²SCAN+rVV10 without spin, then relaxed each glass's atoms and volume at 0 K. The melts were cooled under a load, which was chosen to bring six trial glasses near their measured densities. So fast a quench leaves more disorder than a real glass has, and the composition may really crystallise or unmix.", "cell": "Number 2 of 6. One cell's values scatter about the glass's.", "atoms_in_the_cell": {"S": 54, "Sb": 46}, "structure": {"method": "A learned potential's quench, last relaxed in r²SCAN+rVV10 by our DFT code.", "cubic_cell_side_angstrom": 14.17, "positions_angstrom": {"S": [[3.87, 2.43, 5.91], [7.81, 0.39, 2.54], [10.1, 12.1, 4.23], [8.23, 13.26, 9.47], [7.93, 1.54, 13.34], [4.23, 2.88, 13.12], [0.51, 2.01, 1.55], [12.97, 10.63, 6.93], [2.82, 13.94, 3.7], [13.79, 2.7, 7.36], [8.27, 1.8, 7.04], [11.11, 7.15, 2.61], [7.63, 10.77, 7.23], [4.69, 8.26, 2.9], [3.89, 4.47, 2.7], [1.14, 10.42, 4.12], [11.93, 13.33, 1.56], [1.32, 4.77, 4.78], [10.13, 8.39, 5.68], [2.41, 12.22, 9.21], [1.34, 7.35, 2.12], [12.73, 4.66, 0.95], [1.13, 13.68, 6.68], [7.77, 4.95, 12.66], [6.93, 3.66, 4.31], [12.86, 12.15, 10.26], [6.22, 11.22, 12.12], [5.48, 11.78, 4.0], [4.33, 9.7, 7.19], [7.61, 4.6, 8.7], [13.7, 10.1, 0.79], [2.64, 4.5, 8.14], [8.49, 8.31, 12.95], [9.39, 4.0, 1.97], [4.93, 13.48, 7.04], [11.01, 9.04, 9.74], [11.79, 4.68, 11.39], [3.58, 9.04, 13.68], [2.31, 7.62, 10.16], [13.55, 7.37, 5.18], [10.3, 4.77, 5.49], [6.94, 7.04, 6.37], [1.45, 12.89, 1.14], [9.91, 11.49, 12.73], [1.5, 0.8, 11.96], [12.27, 0.68, 4.98], [12.1, 7.75, 13.29], [4.78, 5.13, 10.66], [4.96, 0.11, 10.93], [11.96, 1.47, 13.27], [11.33, 0.58, 8.7], [9.27, 2.48, 10.67], [6.63, 7.84, 9.85], [8.06, 9.38, 2.97]], "Sb": [[6.31, 9.43, 5.63], [8.63, 12.73, 0.42], [11.97, 8.9, 4.11], [0.28, 7.12, 12.92], [8.38, 10.21, 11.37], [13.49, 2.7, 11.89], [4.64, 1.38, 3.86], [4.05, 6.54, 8.78], [12.34, 2.09, 1.54], [0.47, 9.24, 8.23], [1.38, 0.3, 9.14], [2.17, 11.55, 11.56], [2.88, 3.52, 11.09], [1.82, 10.45, 1.64], [12.41, 7.42, 8.47], [0.51, 1.47, 5.34], [9.91, 10.79, 2.09], [0.72, 4.25, 13.99], [13.81, 5.88, 10.46], [3.96, 9.34, 11.34], [9.69, 3.35, 8.32], [6.47, 6.97, 12.23], [1.64, 8.03, 4.52], [9.24, 6.65, 4.14], [9.31, 2.89, 4.21], [6.48, 8.79, 1.15], [9.45, 13.8, 7.37], [12.49, 12.65, 3.92], [6.27, 1.59, 1.02], [13.91, 10.04, 10.99], [6.83, 2.88, 11.58], [10.97, 5.68, 13.62], [3.68, 0.41, 13.01], [10.06, 0.1, 10.82], [0.45, 4.97, 7.08], [13.59, 12.42, 14.09], [3.76, 4.77, 5.16], [8.37, 6.9, 8.32], [6.68, 13.75, 4.79], [4.04, 1.63, 9.22], [3.28, 12.28, 5.47], [11.32, 11.2, 8.59], [3.59, 6.65, 1.4], [6.92, 4.33, 1.92], [5.99, 11.54, 0.38], [5.54, 11.47, 8.43]]}}, "density": {"method": "The volume that VASP's r²SCAN+rVV10 gave after the learned potential's quench.", "known_error": "It was about 4% under the measured density in 32 chalcogenide glasses and films.", "g_per_cm3": 4.28}, "thermal_conductivity": {"method": "Calculated by the harmonic theory of Allen and Feldman, in r²SCAN+rVV10 without spin, by our plane-wave PAW DFT code. That relaxed the cell's atoms again at its volume, to 0.003 eV/Å, and found its force constants by perturbation theory, at 300 eV and Γ. They were interpolated to 4×4×4 wavevectors, with the long-ranged forces of the Born charges. A mode's diffusivity sums its couplings to the others by the heat flux, and we gave that sum's delta function a Gaussian's standard deviation of 0.45 meV, which is four spacings of the lower half of the modes. The modes have Bose–Einstein statistics, and the structure is frozen at every temperature. Anharmonicity, the long free paths of sound waves, any electrons' heat and a film's interfaces are left out.", "known_error": "It usually reads low, and it failed its check on changes. For about 35 chalcogenide glasses and films at room temperature, it gave a median of about 0.75 of the measured value, and 0.6 to 1.15 for eight in ten. Most bulk selenides read about 0.7, as did Ge₂Sb₂Te₅, the best-measured film, while one laboratory's films and two Te-rich glasses mostly read high. It followed the changes among bulk Ge–Ga–Se glasses, but among like tellurides it did worse than assuming none. Other temperatures are unchecked, and many such glasses soften or crystallise below 600 K.", "at_300_k_w_per_m_k": 0.19, "along_x_y_and_z_at_300_k_w_per_m_k": [0.16, 0.225, 0.185], "by_temperature_w_per_m_k": {"100 K": 0.155, "150 K": 0.173, "200 K": 0.182, "250 K": 0.187, "300 K": 0.19, "400 K": 0.193, "500 K": 0.195, "600 K": 0.196}}, "dielectric_response": {"method": "Perturbation theory in r²SCAN+rVV10 by our DFT code, on one shifted k-point, with the ions' part from the harmonic modes at Γ. One soft mode can dominate that part in a cell.", "known_error": "These weren't checked against measurements, and defect levels in a quenched cell's gap can inflate them. In 99 chalcogenide cells the electronic constant was a median 6% above that of a method in VASP, and the static one 9%.", "electronic_dielectric_constant": 8.97, "static_dielectric_constant": 20.6, "mean_born_charges_e": {"S": -2.17, "Sb": 2.55}}, "notes_on_the_results": {"remarks": ["1 of the 6 melts showed Bragg peaks at first, and ended amorphous only when cooled again, faster."]}, "run_times": ["r²SCAN+rVV10 relaxation, perturbation theory with a field and Allen–Feldman sums in our DFT code (100 atoms): 663 s on 16 vCPUs (AMD EPYC)."]}